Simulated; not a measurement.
{"formula": "HgGa4As4S", "space_group": "R3m", "property": "band gap under pressure", "method": {"name": "r²SCAN, from cells of slightly less and more volume with the shape and atoms relaxed, at 0 K", "program": "dft", "known_error": "In our tests of r²SCAN on nine mostly stiff crystals without moments, the gap's dE/d ln V was on average 1.0 eV from the measured one and its dE/dP 7 meV per GPa, though a soft crystal's error per GPa can be many times that."}, "notes": ["The slopes leave out spin–orbit coupling, which can change them."], "caution": "The crystal's structure or ground state is in some doubt; see the notes after the results.", "values": {"gap_slope_with_pressure_meV_per_GPa": 87.6, "gap_slope_with_log_volume_eV": -6.07, "least_direct_gap_slope_with_log_volume_eV": -6.07, "hydrostatic_bulk_modulus_GPa": 69.3}, "structure": {"cell": {"a": 4.024, "c": 49.834}, "sites": [["Hg", "3a", 0, 0, 0], ["Ga", "3a", 0, 0, 0.1982], ["Ga", "3a", 0, 0, 0.4004], ["Ga", "3a", 0, 0, 0.5968], ["Ga", "3a", 0, 0, 0.7993], ["As", "3a", 0, 0, 0.0511], ["As", "3a", 0, 0, 0.2475], ["As", "3a", 0, 0, 0.4497], ["As", "3a", 0, 0, 0.8486], ["S", "3a", 0, 0, 0.6426]], "relaxed_in": "r²SCAN", "starting_structure": "a calculated one, made by putting other elements into a structure from the Materials Project or the Crystallography Open Database and relaxing it with the learned potential PET-OMat"}, "ground_state": {"method": "r²SCAN", "program": "dft", "energy_above_hull_meV_per_atom": 13, "band_gap_eV": 0.68, "band_gap_with_spin_orbit_eV": 0.59, "magnetic_order": "none"}, "notes_on_the_results": {"notes": ["With 2% less and more volume (steps of 0.02 in ln V), and the shape and atoms relaxed, the pressure changes by +1.45 and −1.32 GPa, which is a bulk modulus of 69.3 GPa. Each 1% of volume changes a by 0.35% and c by 0.29%.", "The r²SCAN gap changes by +120 meV when squeezed and by −122 meV when stretched, so dE/d ln V is −6.07 eV and dE/dP is 87.6 meV per GPa.", "The gap stays direct, so the least direct gap has nearly the same slope.", "The remaining notes are on the crystal's structure and ground state.", "Without spin–orbit coupling, a narrow gap in r²SCAN of a compound of Sb, Te, Hg or Tl can be too wide as well as too narrow."]}, "run_times": {"this_property": ["r²SCAN relaxation in a fixed cell, 5 runs (10 atoms, 196 k-points): from 10 s (2 steps) to 21 s (5 steps) on 16 vCPUs (AMD EPYC), summing to 76 s.", "r²SCAN single point with band energies, 3 runs (10 atoms, 121 k-points, bands at 19 k-points): 17 to 18 s each on 4 vCPUs (AMD EPYC), summing to 52 s.", "Together these used 24 vCPU-minutes."]}}